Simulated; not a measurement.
{"formula": "Cs2SnI6", "space_group": "Fm-3m", "property": "relaxed structure and ground state", "method": {"name": "BLYP", "program": "dft", "in_general": "The crystal is relaxed with density functional theory in a plane-wave PAW code, using BLYP, a GGA functional, with spin. DFT starts from a learned potential's guess (PET-MAD or PET-OMat) where that lies near the starting structure, and from the starting structure too where the guess goes far. A few collinear magnetic orders are tried wherever a moment survives, and the relaxation keeps the starting symmetry unless such an order lowers it. All this is at 0 K, for perfectly ordered crystals, without zero-point energy, spin–orbit coupling, a Hubbard U or long-range dispersion forces.", "caveats": ["Spin–orbit coupling, which is left out, may narrow or close this gap. In our tests on 207 iodides, pooled over methods from PBE and r²SCAN to hybrids and G₀W₀, it took 0.2 eV off the gap in the median, and up to 0.5."]}, "structure": {"cell": {"a": 12.567}, "sites": [["Cs", "8c", 0.25, 0.25, 0.25], ["Sn", "4a", 0, 0, 0], ["I", "24e", 0.2368, 0, 0]], "relaxed_in": "BLYP", "starting_structure": "a measured one from the Crystallography Open Database", "before_relaxation": {"space_group": "Fm-3m", "cell": {"a": 11.628}, "sites": [["Cs", "8c", 0.25, 0.25, 0.25], ["Sn", "4a", 0, 0, 0], ["I", "24e", 0.2454, 0, 0]]}}, "values": {"volume_Å3_per_atom": 55.13, "density_g_per_cm3": 3.84, "formation_energy_eV_per_atom": -0.918, "band_gap_eV": 0.27, "least_direct_gap_eV": 0.27, "magnetic_order": "none"}, "measured": ["Measured at an unlisted temperature: a = 11.628 Å (Stoumpos et al., Inorganic Chemistry, 2013; COD 4335642). The relaxed volume is 26.2% larger. In the measured cell, the relaxed fractional coordinates put every atom within 0.10 Å of its measured place."], "notes_on_the_results": {"notes": ["Relaxed Cs₂SnI₆: space group Fm-3m, 9 atoms in the primitive cell, 55.13 Å³ per atom, 3.84 g/cm³", "Neighbours: Cs has 12 I at 4.45 Å [CsI₁₂ cuboctahedron]. Sn has 6 I at 2.98 Å [SnI₆ octahedron]. I has 1 Sn at 2.98 Å and 4 Cs at 4.45 Å.", "Formation energy: −0.918 eV per atom, from bcc Cs (space group Im-3m), grey Sn (space group Fd-3m) and solid I₂ (space group Cmce).", "Magnetism: no moments survive from a start with parallel spins.", "Band gap (BLYP): 0.27 eV, direct, at Γ. Spin–orbit coupling, which is left out, may narrow or close this gap. In our tests on 207 iodides, pooled over methods from PBE and r²SCAN to hybrids and G₀W₀, it took 0.2 eV off the gap in the median, and up to 0.5."]}, "run_times": {"this_calculation": ["BLYP single point, 3 runs (9 atoms, 3×3×3 k-mesh): from 5 s (light settings) to 8 s (spin-polarised) on 4 vCPUs (Intel Xeon), summing to 19 s.", "BLYP relaxation, 3 runs (9 atoms): from 7 s (4×4×4 k-mesh, 2 steps) to 18 s (5×5×5 k-mesh, 6 steps) on 4 vCPUs, summing to 33 s.", "BLYP single point with band energies, 2 runs (9 atoms, 4×4×4 k-mesh): 5 s (bands at 2 k-points) and 12 s (bands at 20 k-points) on 4 vCPUs (Intel Xeon).", "Together these used 4.6 vCPU-minutes."]}}